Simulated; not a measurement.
{"formula": "ZnTi(BO3)2", "space_group": "P2_1/c", "property": "point defect", "of": {"defect": "interstitial H"}, "method": {"name": "r²SCAN supercell at one k-point, searched from several starting structures in PBEsol, corrected for its size, and set against HSE06's band edges", "program": "VASP 6.6.1, with our DFT code for the band edges and the permittivity, and pydefect 0.10.1 for the correction"}, "notes": ["Charges from +1 to −1 were calculated, in a supercell of 120 atoms whose images lie 10.5 Å apart. There, at one mean-value k-point, away from Γ, VASP relaxed eleven defect structures with PBEsol, and then, with r²SCAN, the best at each charge that the defect held. A relaxation stops, often at its first step in the second functional, once it is predicted to gain under 4 meV more in the first or 8 meV in the second, and that gain is counted. One that runs out of steps may have up to 50 meV left. The size correction (after Kumagai and Oba) uses a static permittivity of 17 to 26 by axis.", "Only its likeliest places were calculated, so a lower one may have been missed. Only the nearest neighbours are listed, so longer bonds may be left out. In such a compound of Ti, HSE06's gap may be too wide as well as too narrow, and the levels' depths err with it. The edges' error also passes into the formation energies of charged states, and of those with a shallow or localised carrier.", "The remaining notes are on the crystal's structure and ground state.", "In a wide-gap oxide of Ti, V, Nb, Ta, Mo or W, the gap in r²SCAN is typically 0 to 15% below the measured edge of absorption, by our tests."], "structure": {"cell": {"a": 4.433, "b": 5.65, "c": 8.614, "beta": 119.54}, "sites": [["Zn", "2a", 0, 0, 0], ["Ti", "2d", 0.5, 0, 0.5], ["B", "4e", 0.2483, 0.1294, 0.7472], ["O", "4e", 0.0642, 0.6735, 0.904], ["O", "4e", 0.2742, 0.1959, 0.9081], ["O", "4e", 0.4766, 0.5385, 0.7628]], "relaxed_in": "r²SCAN", "starting_structure": "a calculated one from the Open Quantum Materials Database"}, "values": {"host_band_gap_eV": 4.38, "stable_charges": [1, 0], "further_charges_may_be_stable": true, "transition_levels": [{"charges": "+1/0", "above_valence_band_eV": 3.27, "below_conduction_band_eV": 1.11, "kind": "electron localised at the defect"}], "formation_energy_with_fermi_level_at_valence_band_top_eV": {"+1": -2.19, "0": 1.07, "-1": 5.62}, "formation_energy_with_fermi_level_in_mid_gap_eV": 0.0, "growth_for_these_energies": {"favours_the_defect": "most", "chemical_potentials_from_elements_at_0_K_eV": {"H": -0.71}, "in_equilibrium_with": ["H₂ gas at 1000 K and 1 bar"]}, "unpaired_electrons": {"+1": 0, "0": 1}, "capture_of_a_carrier": {"charge_before": 0, "captures": "hole", "zero_phonon_line_eV": 3.27, "relaxation_energy_eV": 0.85, "mean_phonon_energy_meV": 100, "huang_rhys_factor": 8.5, "classical_barrier_to_nonradiative_capture_eV": 1.72, "emission_peak_if_radiative_eV": 2.42, "emission_width_at_300_K_eV": 0.7}}, "ground_state": {"method": "r²SCAN", "program": "our DFT code", "energy_above_hull_meV_per_atom": 72, "magnetic_order": "none"}, "notes_on_the_results": {"notes": ["Aligned by the mean electrostatic potential, HSE06's valence-band top lies 0.83 eV below r²SCAN's, and its conduction-band bottom 0.56 eV above r²SCAN's, whose gap is 2.99 eV with the supercell's settings. Unless it is said below, a deep level stays put while those edges move, so its depth changes by that edge's shift.", "At the level (+1/0) the electron is localised on a single Ti (one with 6 O neighbours). Its energy is taken from the orbital that it fills, in the distorted cell with that orbital empty, since r²SCAN would spread it out, and moves with the conduction-band bottom from r²SCAN to HSE06. It isn't known whether the defect can turn negative, since no starting structure put a second electron into the first one's distortion.", "At a charge of +1, it has 1 O at 1.08 Å. At a charge of 0 the defect has the localised electron. 90% of its orbital is on one Ti. The Ti's 6 bonds to O, of 1.87 to 2.25 Å, lengthen by between 0.00 and 0.12 Å.", "At a charge of −1 it or the atoms near it can rearrange, but the best such structure that was found misses being stable by 0.16 eV where it comes nearest: it has 1 B at 1.17 Å.", "At a charge of 0 the defect can capture a hole from the valence-band top, which frees 3.27 eV. The atoms then move, by 1.5 amu^½ Å in mass-weighted distance, and give 0.85 eV to phonons, so the emission peaks at 2.42 eV. Of that relaxation, 0.32 eV is the correction for the cell's size, mostly for the ions' polarisation beyond it. The motion and its forces are only those within the cell. By the forces that set off that motion, the phonons' mean energy is 100 meV, and so the Huang–Rhys factor is 8.5. That makes the band 0.69 eV wide at half its height in the cold, and 0.70 eV at 300 K. The two states' parabolas cross 1.7 eV up, which is the classical barrier to capture without light. Any error in HSE06's gap passes into these energies. Stiff modes rule the phonons' mean energy, so the Huang–Rhys factor is a lower bound. The hole is taken from its band's edge, though by this method it first traps itself in this crystal, by 0.75 eV, which would lower the zero-phonon line by as much. In our tests in GaN, this method's emission peaks were 0.15 to 0.9 eV too low.", "By this method an electron also traps itself in the perfect crystal, by 0.74 eV, so no more than the rest of its depth binds it to the defect.", "H₂ is taken as no richer than at 1000 K and 1 bar, and all else is at 0 K. Steam and hydrogen's other gaseous compounds are counted only as solids at 0 K, so in a crystal that hydrogen reduces easily the true formation energy is higher. With the Fermi level less than 2.19 eV above the valence-band top its energy is below zero, so it would form until it had pushed the Fermi level back."], "on_the_method": {"known_error": "This sort of defect wasn't checked systematically, but donors' levels deeper than 0.1 eV were 0.4 eV from measured ones on average, and anion vacancies' 0.6 eV; formation energies were 0.5 eV off for Schottky and Frenkel pairs, nearly all in halides, and a like calculation of neutral oxygen vacancies was 0.8 eV off."}}, "run_times": {"this_property": ["Our DFT code, r²SCAN single point (20 atoms, 48 k-points): 5 s on 4 vCPUs (AMD EPYC).", "Our DFT code, HSE06 single point with band energies (20 atoms, 36 k-points, bands at 5 k-points): 2.6 min on 16 vCPUs (Intel Xeon).", "Our DFT code, r²SCAN single point with band energies (20 atoms, 96 k-points, bands at 4 k-points): 15 s on 4 vCPUs (Intel Xeon).", "Our DFT code, r²SCAN DFPT Γ-point phonons, permittivity and Born charges with their ground state (20 atoms, 48 k-points, further k-points of its own for the field's response): 46 s on 16 vCPUs (Intel Xeon).", "pydefect, finite-size charge corrections, 16 runs: 2 to 4 s each on 4 vCPUs (AMD EPYC), summing to 39 s.", "Its runs, timed or not, include those on the perfect crystal, and any on an element, but not those behind its hull of competing phases."]}}